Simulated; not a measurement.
{"formula": "K3CeCr2O8", "space_group": "Cm", "property": "effective masses", "method": {"name": "r²SCAN+U without spin–orbit coupling or phonons, as the bare bands' conductivity masses, averaged over each edge's carriers at 300 K", "program": "The DFT code and BoltzTraP2 26.3.1"}, "notes": ["A carrier's mass is the harmonic mean over directions.", "The distance to the next band is the least at one k-point, among the states within 0.1 eV of the edge.", "A density-of-states mass is that of one band with both spins which would hold as many carriers.", "The moments are held in their order, which a real crystal may have lost at 300 K. Another order, even of nearly the same energy, can halve or double a heavy mass.", "Values are capped at 50 mₑ. A heavier mass is only rough, and the interpolation's noise can make it far too light.", "These masses can depend strongly on the U, and with the same U two codes differed by a quarter in one of our tests. Real carriers in such a crystal may hop as small polarons, which are left out.", "Coordinates of k are in the reciprocal axes of the conventional cell.", "The remaining notes are on the crystal's structure and ground state.", "r²SCAN+U can choose the wrong magnetic order, or give one to a crystal that really has none.", "With a U, an order of the d orbitals can distort a crystal far more than it really does."], "caution": "Some of these results are doubtful; see the notes after them.", "structure": {"cell": {"a": 10.28, "b": 5.935, "c": 7.549, "beta": 90.59}, "sites": [["K", "2a", 0, 0, 0], ["K", "2a", 0.3121, 0, 0.6789], ["K", "2a", 0.6439, 0, 0.3248], ["Ce", "2a", 0.9771, 0, 0.4937], ["Cr", "2a", 0.3085, 0, 0.2316], ["Cr", "2a", 0.6433, 0, 0.7728], ["O", "2a", 0.155, 0, 0.3426], ["O", "2a", 0.287, 0, 0.0154], ["O", "2a", 0.6201, 0, 0.9846], ["O", "2a", 0.7985, 0, 0.6945], ["O", "4b", 0.065, 0.2677, 0.681], ["O", "4b", 0.3903, 0.2409, 0.3235]], "relaxed_in": "r²SCAN+U (U = 1 eV on Ce and 1 eV on Cr)", "starting_structure": "a calculated one from the Alexandria database"}, "values": {"electron_mass_mₑ": 4.6, "electron_masses_by_direction_mₑ": {"along a": 2.0, "along b": 6.5, "along c": "over 50"}, "electron_density_of_states_mass_mₑ": 3.8, "effective_density_of_conduction_states_at_300_K_per_cm3": 1.8e+20, "conduction_bottom_at": "Γ", "distance_to_the_next_conduction_band_of_its_spin_eV": 0.36, "distance_to_the_conduction_bottom_of_the_other_spin_eV": 0.6, "hole_mass_mₑ": 7.6, "hole_masses_by_direction_mₑ": {"along b": 3.0, "along a": 17, "along c": "over 50"}, "hole_density_of_states_mass_mₑ": 11, "effective_density_of_valence_states_at_300_K_per_cm3": 8.7e+20, "valence_top_at": "zone-boundary point k = (0.5, 0.5, −0.5)", "distance_to_the_next_valence_band_of_its_spin_eV": 0.07, "distance_to_the_valence_top_of_the_other_spin_eV": 2.18}, "ground_state": {"method": "r²SCAN+U", "program": "dft", "energy_above_hull_meV_per_atom": 102, "magnetic_order": "ferromagnetic", "kind_of_order_is_decided_in_this_method": false}, "notes_on_the_results": {"notes": ["Electrons, whose edge lies at Γ: 2.03 mₑ along a, 6.52 along b and 190 along c, with a harmonic mean of 4.60. Their density-of-states mass, that of one band with both spins which would hold as many carriers as all their valleys do, is 3.78 mₑ. At the edge's own wavevector, the next band of its spin lies 0.43 eV higher. Among the states within 0.1 eV of the edge, that vertical distance falls to about 0.36 eV. The other spin's edge lies about 0.60 eV higher.", "Holes, whose edge lies at the zone-boundary point k = (0.5, 0.5, −0.5): 2.97 mₑ along b, 17.1 along a and 560 along c, with a harmonic mean of 7.55. Their density-of-states mass, that of one band with both spins which would hold as many carriers as all their valleys do, is 10.6 mₑ. At the edge's own wavevector, the next band of its spin lies 0.27 eV lower. Among the states within 0.1 eV of the edge, that vertical distance falls to about 0.07 eV. The other spin's edge lies about 2.18 eV lower.", "The gap of these bands, 0.28 eV, is well under HSE06's, 1.54, but HSE06 can overstate the gaps of such compounds, so either may be the nearer.", "The real crystal may be a metal, without these band edges.", "The conduction band may be cerium's 4f, which r²SCAN misplaces.", "The remaining notes are on the crystal's structure and ground state.", "The crystal's relaxation began in space group P-3m1 with 14 atoms in the primitive cell, and didn't keep that symmetry.", "The magnetic order is undecided, since the lowest states are too close to rank with confidence.", "In our tests on oxides of tetravalent or pentavalent Cr, so narrow a gap in r²SCAN with a U was typically a quarter of HSE06's. So it may be several times too narrow, though the only one that we could set against measurement was too wide."], "on_the_method": {"known_error": "We have no test on magnets or on bands as narrow as its electrons' and holes', whose masses depend strongly on the functional and the U, and whose real carriers often hop as small polarons."}}, "run_times": {"this_property": ["r²SCAN+U single point with band energies, 4 runs (14 atoms, 256 k-points, spin-polarised): from 86 s (bands at 69 k-points) to 5.1 min (bands at 297 k-points) on 16 vCPUs (Intel Xeon), summing to 14 min.", "BoltzTraP2, band interpolation and Boltzmann transport (14 atoms, 6 bands, 326 irreducible k-points): 3 s on 4 vCPUs (AMD EPYC).", "Together these used 3.8 vCPU-hours."]}}